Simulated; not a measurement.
{"formula": "MgSnVF6", "space_group": "P-31c", "property": "relaxed structure and formation energy", "method": {"name": "r²SCAN+U (U = 1 eV on V)", "program": "dft", "known_error": "On oxides and halides with a U in our tests, it missed measured formation enthalpies by 0.03 eV per atom and volumes by 1% on average. Its competing phases and elements may have used one too. Put on one zero, their energies agreed within 0.13 meV per atom in nine of ten, but about one magnetic run in fifty ended in another state."}, "notes": ["A learned potential took the relaxation's first steps, and DFT finished it. No distortion of lower symmetry was looked for, except any that an order of spins or orbitals brings, so the crystal may be unstable against one.", "The values with spin–orbit coupling rest on a further run, with no atom moved and the spins started along c. All the others leave it out.", "The hull is built from a list of measured and predicted phases of these elements, in the same method. Most of those were relaxed by a learned potential and then loosely by DFT, which in a few left the potential's cell as it was.", "The energies of the metals with a U, and of O₂, F₂ and Cl₂, each have a shift that is fitted to measured formation enthalpies.", "In our tests on fluorides of Cr and Co, the method favoured the metal's higher valence by about 0.2 eV per metal atom, which bears on the energy above the hull.", "Our list of phases has no other structure of this formula, so none was compared.", "In our tests on five chlorides and bromides, the gap in r²SCAN with a U was up to 1.5 eV too narrow. We have tested no fluoride, whose gap may be several eV too narrow.", "r²SCAN+U can choose the wrong magnetic order, or give one to a crystal that really has none."], "caution": "Some of these results are doubtful; see the notes after them.", "values": {"formation_energy_eV_per_atom": -3.019, "energy_above_hull_meV_per_atom": 86, "band_gap_eV": 2.19, "gap_is_direct": false, "least_direct_gap_eV": 2.26, "density_g_per_cm3": 4.03, "volume_Å3_per_atom": 14.11, "magnetic_order": "ferromagnetic", "kind_of_order_is_decided_in_this_method": false, "net_moment_μB_per_formula_unit": 3.0, "formation_energy_with_spin_orbit_eV_per_atom": -3.015, "band_gap_with_spin_orbit_eV": 2.14, "dimensions_of_bonding": 3, "is_polar": false, "nearest_neighbours_Å": {"Mg–F": 1.99, "V–F": 2.09, "Sn–F": 2.42}, "neighbours": {"Mg": "6 F at 1.99 Å [MgF₆ octahedron, angles 83 to 93°]", "Sn": "6 F at 2.42 Å [SnF₆ octahedron]", "V": "6 F at 2.09 Å [VF₆ octahedron, angles 79 to 95°]", "F": "1 Mg at 1.99 Å, 1 V at 2.09 Å and 1 Sn at 2.42 Å"}, "shortest_distances_of_other_pairs_Å": {"Mg–V": 3.11}, "lowest_mixture_of_other_formulas": [{"formula": "VF3", "space_group": "R-3c", "share_of_atoms": 0.444, "formation_energy_eV_per_atom": -3.193, "structure_is_from": "the Materials Project"}, {"formula": "MgF2", "space_group": "P4_2/mnm", "share_of_atoms": 0.333, "formation_energy_eV_per_atom": -3.849, "structure_is_from": "the Materials Project"}, {"formula": "SnF2", "space_group": "Pbcn", "share_of_atoms": 0.167, "formation_energy_eV_per_atom": -2.42, "structure_is_from": "our own calculations"}, {"formula": "Sn", "share_of_atoms": 0.056}], "energy_above_that_mixture_meV_per_atom": 86}, "structure": {"cell": {"a": 5.38, "c": 10.131}, "sites": [["Mg", "2c", "1/3", "2/3", 0.25], ["Sn", "2b", 0, 0, 0], ["V", "2d", "2/3", "1/3", 0.25], ["F", "12i", 0.0132, 0.3668, 0.1429]], "relaxed_in": "r²SCAN+U (U = 1 eV on V)", "before_relaxation": {"source": "a calculated one from the Alexandria database", "space_group": "P-31c", "cell": {"a": 5.474, "c": 10.213}, "sites": [["Mg", "2c", "1/3", "2/3", 0.25], ["Sn", "2b", 0, 0, 0], ["V", "2d", "2/3", "1/3", 0.25], ["F", "12i", 0.0141, 0.366, 0.1424]]}}, "notes_on_the_results": {"notes": ["The lowest orders that were compared lie within 1 meV per magnetic atom of each other, so in this method the crystal would order only below about 10 K, if at all, unless other pairs of spins couple more strongly.", "Through its 6 F, Mg shares edges with 3 V, and corners with 6 Sn. Through its 6 F, Sn shares corners with 6 Mg and 6 V. Through its 6 F, V shares edges with 3 Mg, and corners with 6 Sn.", "The formation energy is relative to hcp Mg, grey Sn, V's fitted energy and F₂'s fitted energy.", "The SnF₂ in the mixture lies 4 meV per atom below a measured form, which is in space group C2/c (COD 1523455).", "The magnetic order is undecided, since the lowest states are too close to rank with confidence.", "The gap depends on the order: in r²SCAN+U and on the same k-points, another state, with opposed spins and no net moment, has a gap that is 0.13 eV wider.", "Occupations of the d shells' natural orbitals, out of 1 for each spin, with U = 1 eV on V: V, majority 1.00 × 3, 0.11 × 2 and minority 0.10 × 2, 0.03 × 3.", "The band gap is indirect, from a point near k = (0.66, −0.33, 0.28) to Γ. Both edges of the gap belong to the majority spin. The least direct gap within one spin lies at Γ. Here k is in the reciprocal axes of the conventional cell."]}, "run_times": {"relaxation_and_ground_state": ["The learned potential PET-OMat, first guess at the structure, which DFT may not use (18 atoms): 15 s on 4 vCPUs (AMD EPYC).", "r²SCAN+U single point, 6 runs (18 atoms): from 6 s (48 k-points, light settings) to 14 s (96 k-points, spin-polarised, light settings) on 4 vCPUs (AMD EPYC), summing to 65 s.", "r²SCAN+U single point, 4 runs (36 atoms, spin-polarised, light settings): from 8 s (50 k-points) to 15 s (48 k-points) on 16 vCPUs (AMD EPYC), summing to 43 s.", "r²SCAN+U relaxation, 3 runs (18 atoms, spin-polarised): from 11 s to 19 s (both of those: 196 k-points, 2 steps) on 16 vCPUs (AMD EPYC), summing to 43 s.", "r²SCAN+U single point with band energies, 3 runs (18 atoms, 196 k-points, spin-polarised): from 12 s (bands at 21 k-points) to 15 s (bands at 37 k-points) on 16 vCPUs (AMD EPYC), summing to 40 s.", "r²SCAN+U single point with band energies (18 atoms, 32 k-points, bands at 12 k-points, spin-polarised): 12 s on 4 vCPUs (AMD EPYC).", "r²SCAN+U+SOC single point with band energies (18 atoms, 32 k-points, bands at 12 k-points): 39 s on 16 vCPUs (AMD EPYC).", "Together these used 50 vCPU-minutes."]}}